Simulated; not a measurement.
{"fragment": "F2", "formula": "F2", "face": "NbSi₂(10-12)", "about": "Part of a network of reactions for the thermal atomic layer deposition of NbSi2 on itself. The slab was cut from the crystal at rev-vdW-DF2's lattice (a = 4.810, c = 6.607 Å), and is 7.6 Å thick, with its lowest 52% of atoms held and Si outermost. In rev-vdW-DF2 it had the lowest surface energy, by only 1 to 3%, of 24 endings of 6 low-index faces that aren't polar, each in its smallest cell, at chemical potentials midway between those of the film's equilibria with its two neighbouring solids. In rev-vdW-DF2's tests of this slab with Cl, CO and an adatom, a finer k-mesh than the energies' moved an energy of adsorption by up to 0.006 eV (0.5%), a wider cell (where the site was the same) by 0.01 eV (1.0%), and more held layers by 0.03 eV (2.5%), where the percentages are of those energies' mean size.", "method": "Plane-wave PAW DFT. rev-vdW-DF2 made the structures and vibrations, from starts that learned potentials proposed, and r²SCAN+rVV10, optB88-vdW and RPBE are single points on those structures. optB88-vdW is close kin to rev-vdW-DF2, so their agreement shows little, and RPBE has no dispersion, so it binds large fragments too weakly. A star marks what is adsorbed. Each fragment is alone in its cell on a clean face, where a film that grows is crowded and rough. Energies are electronic, with no zero-point energy unless they say so. The slab is Nb27Si60, with its lowest 45 atoms held, in a cell of 1.53 nm² by 25 Å, with a dipole correction. Its k-mesh is 2×2 shifted for structures and 3×3 shifted for energies, which are extrapolated from a Gaussian smearing of 0.2 eV. Each energy had a search for lower electronic states. rev-vdW-DF2's also tested for a magnet, and the other methods have spin only where it found one. Free molecules and solids were relaxed in rev-vdW-DF2 too, in cells and meshes of their own, and each method has one cutoff for them and the slab. Atoms count as bonded within 1.22 times the sum of their covalent radii plus 0.1 Å, and hollows of different stacking aren't told apart. Wavenumbers are with the slab held still, so by the reduced mass the stretch of a bond to one of its atoms is too low, by up to about half where that atom is much the lighter.", "search": "The learned potential PET-MAD relaxed 40 starts, which were made by docking it at random sites. Another learned potential relaxed 48 more starts. DFT relaxed 3 of the proposed structures.", "known_errors": ["Against 9 binding energies of H, O and small molecules on Ru, Rh and Ir, derived from measurements, the mean absolute error was 0.33 eV (29% of the mean size) in rev-vdW-DF2, 0.49 (43%) in r²SCAN+rVV10, 0.33 (29%) in optB88-vdW and 0.29 (25%) in RPBE. In rev-vdW-DF2, all of them were too strong. RPBE's error is mostly that of NH₃ and two alkanes, which it binds too weakly or not at all. In rev-vdW-DF2, 7 differences between them of over 0.2 eV (0.61 on average) were 25% off, and 100% had the right sign. So rev-vdW-DF2 missed our pass mark (0.2 eV and 25%, with differences under 50% off and 85% right in sign). Trends between faces are barely tested. No measured case had a halogen, a precursor or a large ligand, or was on Mo or a compound.", "A random 75 early fragments were searched again, about three times as hard and from another seed. In rev-vdW-DF2 that found a state over 0.1 eV lower (3% of a mean formation energy) in 6 of them, by at most 0.8 eV. The larger ones among them had had about 50 to 65 starts on PET-MAD, where later ones have 112."], "first_starts_that_became_something_else_on_PET-MAD": {"2 F*": 40}, "outcome": "No minimum was found in which it stays whole. In rev-vdW-DF2 the lowest of its starts relaxed to 2 F*.", "run_times": ["a search for a fragment's poses with the learned potential PET-MAD (89 atoms): 180 s on 16 vCPUs (AMD EPYC).", "relaxations with a learned potential, and not DFT (89 atoms): 7 s on one shared H100.", "rev-vdW-DF2 relaxation of a slab, 4 runs (87 to 89 atoms): 33 to 208 s each on 16 vCPUs (AMD EPYC).", "rev-vdW-DF2 single point on a slab, with a search for lower electronic states, 2 runs (87 atoms): 16 to 175 s each on 16 vCPUs (AMD EPYC).", "r²SCAN+rVV10 single point on a slab, with a search for lower electronic states (87 atoms): 89 s on 16 vCPUs (AMD EPYC).", "optB88-vdW single point on a slab, with a search for lower electronic states (87 atoms): 48 s on 16 vCPUs (AMD EPYC).", "RPBE single point on a slab, with a search for lower electronic states (87 atoms): 24 s on 16 vCPUs (AMD EPYC)."]}